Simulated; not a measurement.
{"formula": "SrMnTeO6", "space_group": "P312", "property": "refractive index and optical absorption", "method": {"name": "r²SCAN+U by independent particles, moved to HSE06's gap, without excitons, local fields, phonons or spin–orbit coupling", "program": "dft", "known_error": "We have no test on magnets, and in our tests on 54 other crystals with direct gaps over 1.2 eV, it missed the refractive index measured below the gap by 3% on average."}, "notes": ["In a magnet one shift for all transitions is crude, and those within an ion's own shell, which colour many such crystals, are missing. If p, d or f levels of Te form a band edge, spin–orbit coupling mixes them, which can brighten a weak or forbidden transition, though not one that parity forbids.", "The onsets share the error of HSE06's gap. In our tests on 44 magnetic insulators of 3d metals, HSE06 missed the measured gap, mostly an edge of absorption, by 0.7 eV on average, and was usually too wide.", "The remaining notes are on the crystal's structure and ground state.", "In our tests on oxides, the gap in r²SCAN with a U missed measured ones by 0.5 eV on average, and was about as often too wide as too narrow.", "r²SCAN+U can choose the wrong magnetic order, or give one to a crystal that really has none."], "caution": "Some of these results are doubtful; see the notes after them.", "values": {"refractive_index_at_long_wavelengths": 1.97, "electronic_permittivity": 3.89, "refractive_index_at_589_nm": 2.03, "refractive_index_at_589_nm_by_polarisation": {"across c": 2.08, "along c": 1.93}, "birefringence_at_long_wavelengths": 0.131, "birefringence_at_589_nm": 0.155, "abbe_number": 22, "onset_of_direct_absorption_at_1_per_μm_eV": 4.33, "onset_above_band_gap_eV": 0.08, "onset_of_direct_absorption_at_10_per_μm_eV": 4.48, "direct_absorption_at_589_nm_per_μm": 0, "efficiency_of_an_ideal_solar_cell_0.5_μm_thick_by_direct_absorption_percent": 0.0}, "structure": {"cell": {"a": 5.084, "c": 5.42}, "sites": [["Sr", "1a", 0, 0, 0], ["Mn", "1d", "1/3", "2/3", 0.5], ["Te", "1f", "2/3", "1/3", 0.5], ["O", "6l", 0.0029, 0.3803, 0.6977]], "relaxed_in": "r²SCAN+U (U = 1.7 eV on Mn)", "starting_structure": "a calculated one from the Alexandria database"}, "ground_state": {"method": "r²SCAN+U", "program": "dft", "energy_above_hull_meV_per_atom": 0, "magnetic_order": "antiferromagnetic"}, "notes_on_the_results": {"notes": ["Every transition is moved up by 1.25 eV, which makes the least direct gap 4.29 eV, as in HSE06. The band gap in HSE06 is 4.25 eV, and without phonons nothing is absorbed between the two.", "The transition across r²SCAN+U's least direct gap is forbidden or nearly so: its Kane energy 2|p|²/m is under 0.01 eV. The first transition at that point whose mean Kane energy is 1 eV or more lies 0.82 eV higher.", "The polarisations' onsets lie close together: their spread, from where one reaches 1 per μm to where all do, is 0.04 eV.", "Up to 11 eV, the mean ε₂, smoothed, has peaks of 3.5 at 4.7 eV, 4.8 at 6.9 eV and 2.3 at 8.4 eV.", "The order of its spins splits polarisations that the given structure makes alike, so the spread of the onsets is unsure, and the birefringence may owe something to that order."]}, "run_times": {"this_property": ["HSE06 single point with band energies (36 atoms, 16 k-points, bands at 3 k-points, spin-polarised): 2.9 min on 16 vCPUs (Intel Xeon).", "r²SCAN+U single point with independent-particle optics, 2 runs (36 atoms, 128 k-points, spin-polarised): 4.7 min (1 k-point for the optics, 96 empty bands) and 1.9 h (145 empty bands) on 16 vCPUs (AMD EPYC).", "Together these used 32 vCPU-hours."]}}